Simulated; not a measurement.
{"formula": "Os2As3P", "space_group": "Pm", "property": "effective masses", "method": {"name": "r²SCAN without spin–orbit coupling or phonons, as the bare bands' conductivity masses, averaged over each edge's carriers at 300 K", "program": "The DFT code and BoltzTraP2 26.3.1", "known_error": "We have no test on the edges of a gap that may lie between d levels, whose masses depend strongly on the functional."}, "notes": ["A carrier's mass is the harmonic mean over directions.", "The distance to the next band is the least at one k-point, among the states within 0.1 eV of the edge.", "Spin–orbit coupling on its heavy atoms can change the masses markedly.", "Coordinates of k are in the reciprocal axes of the conventional cell.", "The remaining notes are on the crystal's structure and ground state.", "With spin–orbit coupling a gap in r²SCAN is usually too narrow, so it needn't be nearer the real one than the gap without."], "structure": {"cell": {"a": 5.345, "b": 3.015, "c": 6.137, "beta": 90.9}, "sites": [["Os", "1a", 0, 0, 0], ["Os", "1b", 0.4817, 0.5, 0.4852], ["As", "1a", 0.1575, 0, 0.629], ["As", "1a", 0.816, 0, 0.3609], ["As", "1b", 0.6492, 0.5, 0.8677], ["P", "1b", 0.3128, 0.5, 0.129]], "relaxed_in": "r²SCAN", "starting_structure": "a calculated one from the Open Quantum Materials Database"}, "values": {"electron_mass_mₑ": 0.82, "electron_masses_by_direction_mₑ": {"at 9° from the normal to the bc plane": 0.58, "along b": 0.73, "at 9° from c": 1.7}, "electron_density_of_states_mass_mₑ": 1.6, "effective_density_of_conduction_states_at_300_K_per_cm3": 4.9e+19, "conduction_bottom_at": "near k = (0, 0.2, 0)", "distance_to_the_next_conduction_band_eV": 0.07, "hole_mass_mₑ": 1.2, "hole_masses_by_direction_mₑ": {"at 10° from a": 0.8, "along b": 1.2, "at 10° from the normal to the ab plane": 1.9}, "hole_density_of_states_mass_mₑ": 2.3, "effective_density_of_valence_states_at_300_K_per_cm3": 8.8e+19, "valence_top_at": "near k = (0, 0.18, 0.5)", "distance_to_the_next_valence_band_eV": 0.18}, "ground_state": {"method": "r²SCAN", "program": "dft", "energy_above_hull_meV_per_atom": 11, "magnetic_order": "none"}, "notes_on_the_results": {"notes": ["The remaining notes are on the crystal's structure and ground state.", "At its size, the gap in r²SCAN is typically 20 to 40% too narrow, by our tests, and can be under half the real one."]}, "run_times": {"this_property": ["r²SCAN single point with band energies, 6 runs (6 atoms, 216 k-points): from 13 s (bands at 2 k-points) to 34 s (bands at 320 k-points) on 4 vCPUs, summing to 2.0 min.", "BoltzTraP2, band interpolation and Boltzmann transport (6 atoms, 5 bands, 654 irreducible k-points): 10 s on 4 vCPUs (Intel Xeon).", "Together these used 8.5 vCPU-minutes."]}}